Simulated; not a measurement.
{"formula": "SrPt3In3", "space_group": "P6_3/m", "property": "orbital make-up of the electronic states", "method": {"name": "r²SCAN, with Löwdin's projections of the states", "program": "our DFT code", "known_error": "In our tests on 61 crystals, our DFT code and VASP agreed within 0.05 eV on a centre and 1 point on a share nine times in ten, but another choice of orbitals often changes a share by 10 to 60% of itself, and typically moves a centre by 0.1 eV, or by 0.3 for an early metal's d and 0.7 for a metal's p."}, "notes": ["Our DFT code projects the states on free atoms' orbitals, made orthogonal by Löwdin's method, and our own script averages over energy, so counts and shares are approximate.", "A shell's centre is the mean energy of the middle 80% of its filled states, over all its element's atoms, and its marks are the means around their 10% and 90% points. Its count includes its share of the bonds, so a formally empty shell has one too.", "Energies are from the Fermi level, and states are counted down to −12 eV, or −17 for In 5s and In 5p. A shell may have gaps between its marks, so its centre is a mean and needn't be a level. Weight in a distant band can pull a mark far out, and the centre too.", "Densities of states are of both spins, and are converged to about 5%, except beside narrow peaks and in dips. Those at the Fermi level are averaged over about 0.1 eV, so beside a steep edge they take in its tail.", "The rest of the states lies in shells that aren't named, such as most elements' outer s, or in no orbital, as between the atoms. Most metals' empty p shells aren't projected on, so their neighbours' counts and shares take in part of that weight.", "The empty d shell of Sr is projected on for the shares, and not for the counts.", "The d shell of Sr is wide enough to take in part of the neighbours' states, so its weight at the Fermi level can be too high.", "These states are calculated without spin–orbit coupling, which would split In 5p and Pt 5d."], "values": {"filled_shells": {"Pt 5d": {"electrons_per_atom": 9.2, "centre_eV": -3.17, "lower_mark_eV": -4.7, "upper_mark_eV": -1.9}, "In 5s": {"electrons_per_atom": 1.3, "centre_eV": -5.75, "lower_mark_eV": -8.0, "upper_mark_eV": -1.6}, "In 5p": {"electrons_per_atom": 1.9, "centre_eV": -3.22, "lower_mark_eV": -6.6, "upper_mark_eV": -0.6}}, "states_at_the_fermi_level_per_eV_per_atom": 0.27, "mean_states_per_eV_per_atom_in_ranges_from_the_fermi_level": {"−1.5 to 0 eV": 0.38, "−0.3 to 0 eV": 0.21, "0 to 0.3 eV": 0.3, "0 to 1.5 eV": 0.43}, "shares_at_the_fermi_level_percent": {"In 5p": 41, "Pt 5d": 24, "In 5s": 11, "Sr 4d": 8, "the rest": 16}, "states_at_the_fermi_level_per_eV_per_atom_of_its_element": {"Sr 4d": 0.15, "Pt 5d": 0.15, "In 5s": 0.067, "In 5p": 0.26}}, "structure": {"cell": {"a": 9.314, "c": 4.431}, "sites": [["Sr", "2c", "1/3", "2/3", 0.25], ["Pt", "6h", 0.4342, 0.0434, 0.25], ["In", "6h", 0.3122, 0.2496, 0.25]], "relaxed_in": "r²SCAN", "starting_structure": "a calculated one from the Alexandria database"}, "ground_state": {"method": "r²SCAN", "program": "our DFT code", "energy_above_hull_meV_per_atom": 88, "magnetic_order": "none"}, "notes_on_the_results": {"notes": ["Within 1.5 eV of the Fermi level the density of states, per eV and atom and averaged over about 0.1 eV, is highest (0.59) at +1.45 eV. Within 1.5 eV of the Fermi level it is lowest (0.20) at −0.15 eV.", "The remaining notes are on the crystal's structure and ground state.", "Another structure of this formula, one from OQMD in space group Pmmn, lies 75 meV per atom below the crystal."]}, "run_times": {"this_property": ["Our DFT code, r²SCAN single point with density of states, 2 runs (14 atoms, 200 k-points, 960-point k-mesh for the density of states): 20 to 22 s each on 16 vCPUs (AMD EPYC).", "Of these, the runs added for the analysis of the shells (methods run: r²SCAN) used 5.3 vCPU-minutes.", "Of these, the runs added for the analysis of the Fermi level (methods run: r²SCAN) used 5.9 vCPU-minutes.", "A calculation may also rest on runs that weren't added for it."]}}